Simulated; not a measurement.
{"formula": "Ba4Ag3In", "space_group": "Pmm2", "property": "relaxed structure and formation energy", "method": {"name": "r²SCAN", "program": "dft", "known_error": "On alloys and other crystals with few anions or none in our tests, it missed measured formation enthalpies by 0.05 eV per atom and volumes by 1.5% on average. Its competing phases and elements may have used any of our builds. Put on one zero, their energies agreed within 0.13 meV per atom in nine of ten, but about one magnetic run in fifty ended in another state."}, "notes": ["A learned potential took the relaxation's first steps, and DFT finished it. No distortion of lower symmetry was looked for, except any that an order of spins or orbitals brings, so the crystal may be unstable against one.", "The hull is built from a list of measured and predicted phases of these elements, in the same method. Most of those were relaxed by a learned potential and then loosely by DFT, which in a few left the potential's cell as it was.", "In our tests the cohesive energies of 22 transition metals missed by 0.4 eV per atom on average, and a compound carries its elements' errors in proportion.", "The states at the Fermi level are averaged over about 0.1 eV.", "A label such as Ba1 counts that element's sites, in the structure's order.", "The formation energy is relative to bcc Ba, fcc Ag and tetragonal In.", "Our list of phases has no other structure of this formula, so none was compared."], "values": {"formation_energy_eV_per_atom": -0.317, "energy_above_hull_meV_per_atom": 28, "cohesive_energy_eV_per_atom": 2.71, "band_gap_eV": 0.0, "states_at_fermi_level_per_eV_per_atom": 0.62, "unenhanced_sommerfeld_coefficient_mJ_per_K2_per_mol_of_atoms": 1.46, "density_g_per_cm3": 5.45, "volume_Å3_per_atom": 37.63, "magnetic_order": "none", "dimensions_of_bonding": 3, "is_polar": true, "nearest_neighbours_Å": {"Ag–Ag": 2.99, "Ag–In": 3.0, "Ba–Ag": 3.41, "Ba–In": 3.53}, "neighbours": {"Ba1": "3 Ag (2 at 3.47 and 1 at 3.72 Å), 4 In at 3.61 Å and 6 Ba (2 at 4.41 and 4 at 4.46 Å)", "Ba2": "2 In at 3.53 Å, 5 Ag at 3.63 Å and 6 Ba (2 at 4.41 and 4 at 4.42 Å)", "Ba3": "7 Ag (2 at 3.41, 4 at 3.59 and 1 at 3.77 Å) and 6 Ba (2 at 4.24 and 4 at 4.42 Å)", "Ba4": "6 Ag (2 at 3.43 and 4 at 3.60 Å), 1 In at 3.75 Å and 6 Ba (2 at 4.24 and 4 at 4.46 Å)", "Ag1 and Ag2": "2 Ag at 2.99 Å (117° apart) and 7 Ba at 3.41 to 3.72 Å", "Ag3": "2 In at 3.00 Å (116° apart) and 7 Ba (2 at 3.47, 4 at 3.63 and 1 at 3.77 Å)", "In": "2 Ag at 3.00 Å (116° apart) and 7 Ba (2 at 3.53, 4 at 3.61 and 1 at 3.75 Å)"}, "lowest_mixture_of_other_formulas": [{"formula": "BaAg", "space_group": "Pnma", "share_of_atoms": 0.75, "formation_energy_eV_per_atom": -0.267, "structure_is_from": "the Materials Project"}, {"formula": "BaIn", "space_group": "Cmcm", "share_of_atoms": 0.25, "formation_energy_eV_per_atom": -0.579, "structure_is_from": "the Materials Project"}], "energy_above_that_mixture_meV_per_atom": 28}, "structure": {"cell": {"a": 4.721, "b": 5.101, "c": 12.498}, "sites": [["Ba", "1a", 0, 0, 0], ["Ba", "1b", 0, 0.5, 0.2874], ["Ba", "1c", 0.5, 0, 0.5053], ["Ba", "1d", 0.5, 0.5, 0.7766], ["Ag", "1a", 0, 0, 0.702], ["Ag", "1b", 0, 0.5, 0.5775], ["Ag", "1c", 0.5, 0, 0.2035], ["In", "1d", 0.5, 0.5, 0.077]], "relaxed_in": "r²SCAN", "before_relaxation": {"source": "a calculated one from the Alexandria database", "space_group": "Pmm2", "cell": {"a": 4.756, "b": 5.099, "c": 12.637}, "sites": [["Ba", "1a", 0, 0, 0], ["Ba", "1b", 0, 0.5, 0.2872], ["Ba", "1c", 0.5, 0, 0.5047], ["Ba", "1d", 0.5, 0.5, 0.7777], ["Ag", "1a", 0, 0, 0.7048], ["Ag", "1b", 0, 0.5, 0.5755], ["Ag", "1c", 0.5, 0, 0.2063], ["In", "1d", 0.5, 0.5, 0.0762]]}}, "notes_on_the_results": {"notes": ["The relaxed crystal is itself among the listed phases, one from Alexandria.", "No lower state came from starting with parallel spins."]}, "run_times": {"relaxation_and_ground_state": ["The learned potential PET-MAD, first guess at the structure, which DFT may not use (8 atoms): 14 s on 4 vCPUs (AMD EPYC).", "r²SCAN single point, 3 runs (8 atoms): from 11 s (100 k-points, light settings) to 56 s (32 k-points, spin-polarised) on 4 vCPUs (AMD EPYC), summing to 88 s.", "r²SCAN single point (8 atoms, 100 k-points, spin-polarised, light settings): 18 s on 16 vCPUs (Intel Xeon).", "r²SCAN relaxation, 2 runs (8 atoms): 55 s (128 k-points, 6 steps) and 55 s (288 k-points, 4 steps) on 4 vCPUs (Intel Xeon).", "r²SCAN single point with band energies (8 atoms, 168 k-points, bands at 156 k-points): 40 s on 16 vCPUs (Intel Xeon).", "Together these used 30 vCPU-minutes."]}}